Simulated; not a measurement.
{"formula": "LaRuIr2Al4", "space_group": "R-3m", "property": "optical response and colour of a metal", "method": {"name": "r²SCAN", "program": "dft", "known_error": "In our tests on 21 metals, its reflectance near 633 nm missed the measured one by 4 percentage points in the median, but by 19 to 28 in copper, TiN and AuAl₂, and in an earlier test by 38 in VN."}, "notes": ["The spectrum is that of independent particles, without local fields or spin–orbit coupling. The free electrons' damping isn't calculated, but taken as 0.1 eV. The transitions between bands are smeared by 0.1 eV, and their lifetimes, which would smooth peaks and dips, are left out.", "A reflectance is a flat surface's at normal incidence, and the colour is that of its mirror reflection in daylight. They and ε are means over polarisations. The film is free-standing and has that mean ε, and the sunlight is AM1.5G. The sphere is far smaller than the wavelength, and a value for a range is a mean over photon energy. The dip is the lowest clear local minimum from 390 to 750 nm, and its place is only rough.", "r²SCAN misplaces the f levels of La, so the transitions from or to them are unreliable.", "The lowest plasmon is taken as the first energy at which ε₁ rises through zero with an ε₂ under 2, or under 5 if that zero is sharp. The strongest peak of energy loss can lie far higher. Over 8 eV ε₁ often grazes zero, so the plasmon can be many eV wide, and another zero could have counted. Its energy hasn't been tested against measurement."], "values": {"unscreened_plasma_energy_of_free_electrons_eV": 3.77, "least_unscreened_plasma_energy_over_polarisations_eV": 2.19, "polarisation_of_plasmon_and_onset": "across c", "lowest_plasmon_eV": 16.24, "interband_onset_eV": null, "reflectance_percent": {"450 nm": 46, "550 nm": 42, "633 nm": 48, "650 nm": 50}, "permittivity_at_633_nm": {"ε1": -0.28, "ε2": 13}, "dip_in_reflectance": {"wavelength_nm": 560, "reflectance_percent": 42}, "interband_ε2": {"0.5 eV": 30, "0.75 eV": 32, "1 eV": 29, "1.25 eV": 29, "1.5 eV": 21, "2 eV": 12, "3 eV": 12, "5 eV": 7.0}, "plasmonic_quality_−ε1/ε2_at_633_nm": 0.02, "colour_CIELAB": {"L*": 72, "a*": 3, "b*": -4, "C*": 5}, "sunlight_absorbed_by_an_opaque_piece_percent": 47, "daylight_through_a_10_nm_film_percent": 33, "width_of_hyperbolic_range_eV": 0.0, "absorption_of_a_small_sphere_in_water_um2_per_um3": {"400 to 700 nm": 18, "700 to 1350 nm": 5.8}, "mean_interband_ε2_from_800_to_2500_nm": 29}, "structure": {"cell": {"a": 4.216, "c": 27.055}, "sites": [["La", "3a", 0, 0, 0], ["Ru", "3b", 0, 0, 0.5], ["Ir", "6c", 0, 0, 0.2339], ["Al", "6c", 0, 0, 0.135], ["Al", "6c", 0, 0, 0.4102]], "relaxed_in": "r²SCAN", "starting_structure": "a calculated one from the Alexandria database"}, "ground_state": {"method": "r²SCAN", "program": "dft", "energy_above_hull_meV_per_atom": 63, "magnetic_order": "none"}, "notes_on_the_results": {"notes": ["The free electrons' plasma energy is 3.77 eV (4.4 across c and 2.2 along c). The plasmon is given for light polarised across c, where the crystal conducts best. That polarisation's ε₁ first rises through zero at 2.06 eV, but with an ε₂ of 11 that is too damped to count as a plasmon. The lowest zero that is sharp, or has little loss, is the plasmon at 16.24 eV.", "Up to 8 eV, the mean ε₂ of the transitions between bands has a local peak of 7.4 at 6.2 eV. For light polarised across c, the ε₂ of the transitions between bands is already over 1 at 0.3 eV, the lowest energy that is looked at, so no onset is given. A clear window, in which it stays under 1 just above the plasmon, is looked for only where the plasmon lies under 5 eV.", "At 633 nm, by axis, ε is −2.4 + 11i across c and 3.9 + 15i along c. Depending on the polarisation, it reflects 49% across c and 45% along c, a contrast of 4 points.", "The absorption of a small sphere of it in water has no strong, clear peak between 0.5 and 5 eV, but rises to 44 μm² per μm³ by 5 eV. The sphere's plasmon needs ε₁ near −3.5 and a small ε₂.", "From 0.34 eV to 2.06 eV, ε₁ is negative for one polarisation and positive for another, and that is the widest of several such stretches. But to count as hyperbolic it has to be larger in size than ε₂ in both, and no such range is 0.05 eV wide. Within that stretch it comes nearest at 0.60 eV, where ε is −17 + 41i across c and 12 + 30i along c."]}, "run_times": {"this_property": ["r²SCAN single point with independent-particle optics (8 atoms, 400 k-points, 107 bands, k·p interpolation between the k-points): 48 s on 4 vCPUs (AMD EPYC)."]}}